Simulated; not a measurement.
{"formula": "CrCl3", "space_group": "C2/m", "property": "relaxed structure and ground state", "method": {"name": "r²SCAN", "program": "VASP 6.6.1", "in_general": "The crystal is relaxed with density functional theory in VASP, a plane-wave PAW code, using r²SCAN, a meta-GGA functional, with spin. DFT starts from a learned potential's guess (PET-MAD or PET-OMat) where that lies near the starting structure, and from the starting structure too where the guess goes far. A few collinear magnetic orders are tried wherever a moment survives, and the relaxation keeps the starting symmetry unless such an order lowers it. All this is at 0 K, for perfectly ordered crystals, without zero-point energy, spin–orbit coupling, a Hubbard U or long-range dispersion forces. VASP gives the energies, forces and stresses, and our own optimiser moves the atoms and the cell, with the stress corrected for the finite cutoff.", "caveats": ["An early structure has it in P3₂12. This is the accepted one at room temperature, in C2/m."]}, "caution": "Some of these results are doubtful; see the notes after them.", "structure": {"cell": {"a": 6.009, "b": 10.405, "c": 6.315, "beta": 107.79}, "sites": [["Cr", "4g", 0, 0.1666, 0], ["Cl", "4i", 0.2143, 0, 0.2225], ["Cl", "8j", 0.2492, 0.3218, 0.2215]], "relaxed_in": "r²SCAN", "starting_structure": "a calculated one from the Materials Project", "before_relaxation": {"space_group": "C2/m", "cell": {"a": 6, "b": 10.383, "c": 6.29, "beta": 107.49}, "sites": [["Cr", "4g", 0, 0.1667, 0], ["Cl", "4i", 0.2135, 0, 0.2234], ["Cl", "8j", 0.2481, 0.3222, 0.2224]]}}, "values": {"volume_Å3_per_atom": 23.5, "density_g_per_cm3": 2.8, "formation_energy_eV_per_atom": -1.53, "cohesive_energy_eV_per_atom": 3.36, "band_gap_eV": 2.43, "least_direct_gap_eV": 2.54, "magnetic_order": "ferromagnetic", "net_spin_moment_μB_per_formula_unit": 3.0, "largest_atomic_spin_moment_μB": 2.71}, "notes_on_the_results": {"notes": ["Relaxed CrCl₃: space group C2/m, 8 atoms in the primitive cell, 23.50 Å³ per atom, 2.80 g/cm³", "Neighbours: Cr has 6 Cl at 2.35 Å [CrCl₆ octahedron, angles 85 to 93°]. Cl1 has 2 Cr at 2.35 Å (95° apart). Cl2 has 2 Cr at 2.35 Å (95° apart). The shortest Cr–Cr distance is 3.47 Å.", "The strongest bonds, judged by their lengths, form layers, and the shortest contact between those is Cl–Cl at 3.82 Å.", "Formation energy: −1.530 eV per atom, from antiferromagnetic bcc Cr (space group Im-3m) and Cl₂ molecules.", "Magnetism: undecided, since the lowest states are too close to rank with confidence. One has opposed spins and no net moment, and the results here are for another, which is ferromagnetic, with a net moment of 3.00 μB per formula unit (μ₀M = 0.372 T). The moments within atomic spheres, whose radii are about 0.4 of each atom's shortest bond and so grow with it, are Cr 2.71 μB.", "No state is clearly lower than this one, of those found from 15 collinear starts. On the structure relaxed from parallel spins, rougher runs with fewer k-points give the states these energies in meV per Cr, by the share of Cr–Cr pairs that are opposed: none at 3.47 Å, half at 6.33 Å and half at 6.36 Å, −0.2; none at 3.47 Å, all at 6.33 Å and all at 6.36 Å, 0.0; parallel, 0; 1/3 at 3.47 Å, all at 6.33 Å and all at 6.36 Å, +3.7; all at 3.47 Å, none at 6.33 Å and all at 6.36 Å, +11.6. With each relaxed and with the full k-points, the best other state lies 0.2 meV per Cr lower. That is within these runs' error, and here parallel spins are shown. The gap depends on the order: in r²SCAN and on the same k-points, the other state, with opposed spins and no net moment, has a gap that is 0.08 eV wider. In the rougher runs, an opposed order at +3.7 meV per Cr has a gap in r²SCAN that is 0.28 eV wider than parallel spins'. The list leaves out further states, from +4.1 up.", "Band gap (r²SCAN): 2.43 eV, indirect, from the zone-boundary point k = (0, 1, 0) to a point near k = (0.15, 1, 0.36). Both edges belong to the majority spin. The least direct gap within one spin is 2.54 eV, at the zone-boundary point k = (0, 1, 0). Here k is in the reciprocal axes of the conventional cell."]}, "run_times": {"this_calculation": ["VASP, r²SCAN single point, 20 runs (light settings): from 43 s (8 atoms, 3×3×3 k-mesh) to 11 min (32 atoms, 6 k-points, spin-polarised) on 4 vCPUs (AMD EPYC), summing to 90 min.", "VASP, r²SCAN single point (32 atoms, 9 k-points, spin-polarised, light settings): 5.1 min on 16 vCPUs (AMD EPYC).", "The learned potential PET-OMat, finite-difference Hessian to precondition DFT's relaxation, 5 runs: from 9 s (8 atoms) to 13 s (32 atoms) on 4 vCPUs (AMD EPYC), summing to 55 s.", "VASP, r²SCAN relaxation, 4 runs (8 atoms, spin-polarised): from 3.5 min (3×3×3 k-mesh, 3 steps) to 8.4 min (5×5×5 k-mesh, 3 steps) on 16 vCPUs, summing to 25 min.", "VASP, r²SCAN relaxation (32 atoms, 27 k-points, spin-polarised, 3 steps): 26 min on 32 vCPUs (AMD EPYC).", "VASP, r²SCAN single point with band energies (8 atoms, 108 k-points, bands at 188 k-points, spin-polarised): 9.0 min on 16 vCPUs (AMD EPYC).", "Together these used 30 vCPU-hours."]}}